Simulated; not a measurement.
{"material": "amorphous SiO₂/largely crystalline HfO₂ with an oxide layer of 75% Mo and 25% Dy", "family": "dipole layers between amorphous silica and largely crystalline hafnia", "design": {"dopant": "Mo", "codopant": "Dy", "share": 25}, "added_cations_1e14_per_cm2": {"Dy": 1.81, "Mo": 5.44}, "method": "Learned potentials made this structure. NEP89 quenched the two films, and PET-MAD relaxed them, and then, with every mass set to 25 u, melted the middle of the stack at 5000 K, held it at 3200 K for 4.5 ps, cooled it to 1400 K in 9 ps and then to 100 K, and relaxed it. r²SCAN in our DFT code at 500 eV (PAW, Γ point, dipole correction) then relaxed it for up to 12 steps, towards 0.12 eV/Å. Atoms tagged 0 stayed where the potentials put them, and those tagged 2 moved as one body. The undoped stacks' and crystalline oxides' values were calculated beforehand in our DFT code, with the same PAW files. A threshold shift is the vacuum step of a blank, which is the same stack with a layer of HfO₂, less this stack's. The learned potential is poor for open 4f shells, so it melted Y in place of Dy, and only the DFT relaxation tells the two apart. There Dy is trivalent, with its 4f electrons held in the core, so their levels are left out of the gap.", "check_against_measurements": "This method missed its check: for six elements, differences between mean shifts were 0.32 V off, where 0.25 was allowed and predicting no change gives 0.44. That supports a large change's direction, and not its size. The other quantities are unchecked. Measured with Dy alone, in other stacks: about −0.25 V from a 1 nm cap, of which an unknown share reached the interface (Van Elshocht et al., Journal of Vacuum Science and Technology B 27, 209, 2009). No measured shift was compared for Mo.", "limits": "There is no silicon channel, gate metal or fixed charge, and the layer was put at the interface by hand. The potentials have no explicit long-range electrostatics. PET-MAD's energies favour large dipoles more than r²SCAN's do, so it probably exaggerates differences between layers. The slab's free faces can set its gap. The melt's height is fixed by an assumed volume for each oxide, which the added thickness mostly repeats.", "note": "This is one small glass. Its step scatters from glass to glass by 0.6 to 1.2 V, depending on the layer, so only the mean of many is a prediction. A state's shares are as our DFT code divides it among the atoms, and another division would give other shares.", "caution": "Some of these results are doubtful; see the notes after them.", "zero_of_the_shifts": "The blank only adds HfO₂ to HfO₂, which should shift nothing, yet its vacuum step lies 0.26 ± 0.05 V from that of the stack with no layer, for an unknown cause. So the zero of these shifts is unsure by about that much, and those from the blank were mostly more negative than the measured ones. This layer's mean shift is negative from the blank and positive from the stack with no layer, so the calculation doesn't show which way it moves a threshold.", "threshold_shift_of_all_cells_V": {"mean": -0.153, "standard_error": 0.077, "cells": 123, "mean_from_the_stack_with_no_layer": 0.105}, "r2SCAN": {"vacuum_step_hafnia_less_silica_eV": 0.168, "slab_gap_eV": 1.058, "highest_filled_state_shares": {"Si": 0.0, "O": 0.95, "Hf": 0.04, "Dy": 0.0, "Mo": 0.0}, "lowest_empty_state_shares": {"Si": 0.01, "O": 0.38, "Hf": 0.01, "Dy": 0.01, "Mo": 0.59}, "threshold_shift_V": -1.56, "largest_force_left_eV_per_angstrom": 0.107, "dopants": {"Dy": {"effective_coordination_number": 4.7, "oxygen_bond_angstrom": 2.233, "share_of_its_oxygens_on_Si": 0.1, "share_of_its_oxygens_on_Hf": 0.7}, "Mo": {"effective_coordination_number": 4.19, "oxygen_bond_angstrom": 1.804, "share_of_its_oxygens_on_Si": 0.15, "share_of_its_oxygens_on_Hf": 0.69}}, "Si_O_Si_bridges": 45, "oxygens_on_one_Si": 6, "O_O_bonds": 0}, "structure_from_the_learned_potentials": {"cell_angstrom": [10.5, 10.5, 30.0], "elements": "Si O O O O O O O O O Si Si O Si O O O O O Si O O Si Si Si O O Si O O O O O Si Si Si Si O O O Si O Si O O Si O Si O O O O O O O Si Si O O Si O Si Si O O Si O O O O O Si Hf Hf O Hf Hf O O O Hf O Hf O O O O O O O O O O O Hf Hf O O O O O O O O O O O Hf O O O Hf O Hf Hf O Hf O O Hf O Hf Hf O O Hf O O Hf O O Hf Hf O Hf O O O Hf O Hf O O Hf Dy Mo O Mo O O O O O O Mo Mo O Dy O O O O Mo O O Mo O O O O O O O", "tags": "01001000000011111010000110011010001111010101011010101011001001100001111011121212221222222221112211222112122112121211121212221112211121211112122111111111111111111111111111111", "positions_angstrom": [[1.001, 0.464, 6.088], [0.699, 9.324, 9.952], [0.733, 9.462, 5.462], [10.414, 1.648, 5.747], [3.749, 10.481, 13.137], [9.079, 9.995, 8.426], [3.467, 5.588, 7.301], [7.79, 6.24, 5.1], [2.524, 7.428, 5.475], [0.857, 7.606, 7.413], [3.625, 1.691, 6.552], [9.263, 5.832, 5.683], [8.714, 0.411, 11.92], [4.124, 9.653, 11.73], [5.805, 1.545, 12.57], [4.823, 5.253, 10.403], [6.93, 6.527, 11.419], [1.061, 4.887, 7.65], [0.536, 10.01, 12.598], [0.24, 6.236, 8.043], [2.949, 3.075, 7.039], [9.174, 3.035, 7.78], [0.988, 7.881, 5.811], [6.44, 5.124, 10.738], [3.415, 4.538, 10.808], [4.939, 6.402, 5.152], [7.831, 2.153, 5.722], [9.521, 10.217, 13.204], [0.268, 6.313, 9.634], [4.55, 7.909, 7.232], [5.232, 2.166, 9.925], [6.599, 3.22, 7.78], [0.977, 0.293, 7.694], [2.572, 4.368, 7.913], [9.211, 1.653, 10.973], [0.055, 10.447, 8.978], [0.716, 6.126, 11.162], [7.469, 8.988, 10.29], [10.41, 6.859, 5.091], [2.74, 8.863, 11.537], [3.802, 6.824, 6.267], [8.091, 2.317, 10.011], [9.294, 2.764, 6.156], [7.519, 4.778, 9.542], [5.089, 1.95, 5.884], [6.356, 7.942, 10.853], [2.781, 3.974, 9.439], [7.906, 3.385, 8.757], [8.998, 8.738, 13.742], [3.947, 0.714, 7.786], [3.165, 9.898, 16.056], [9.305, 6.053, 7.307], [10.408, 1.228, 9.972], [6.349, 5.993, 7.262], [2.193, 5.464, 11.399], [5.341, 2.624, 11.515], [7.565, 9.588, 8.756], [6.233, 4.165, 5.325], [0.615, 7.539, 11.893], [6.339, 5.727, 5.656], [6.504, 0.295, 8.53], [5.009, 0.771, 9.086], [1.142, 8.999, 11.478], [2.498, 0.951, 5.64], [7.126, 8.416, 7.737], [6.422, 2.822, 6.193], [9.533, 4.225, 5.431], [9.793, 2.738, 12.064], [5.538, 7.474, 9.528], [3.85, 3.322, 11.798], [4.396, 10.354, 10.293], [5.906, 7.376, 7.967], [10.129, 0.006, 19.406], [8.863, 3.326, 20.667], [1.835, 10.353, 19.113], [8.876, 7.051, 24.481], [4.473, 6.743, 18.812], [1.872, 8.305, 22.896], [3.673, 9.491, 21.159], [1.875, 0.33, 23.091], [3.625, 9.717, 23.38], [5.374, 8.305, 22.898], [4.476, 3.987, 16.896], [0.128, 5.901, 24.904], [3.625, 3.094, 24.851], [8.875, 5.578, 23.095], [0.125, 8.341, 24.853], [5.373, 3.054, 22.895], [7.121, 3.093, 24.85], [7.124, 8.343, 24.856], [3.626, 0.654, 24.905], [10.493, 4.459, 21.051], [5.272, 6.048, 20.45], [0.404, 8.39, 18.911], [3.625, 4.466, 23.38], [0.125, 9.716, 23.383], [3.829, 3.997, 21.221], [6.035, 1.849, 20.663], [0.126, 3.092, 24.849], [7.124, 0.654, 24.909], [1.875, 3.056, 22.895], [8.358, 3.865, 18.812], [8.11, 6.9, 20.092], [3.626, 5.903, 24.907], [1.554, 6.6, 20.646], [8.874, 8.305, 22.898], [5.377, 0.33, 23.091], [10.346, 1.382, 16.153], [5.844, 0.296, 18.307], [5.374, 5.58, 23.092], [10.202, 3.511, 16.371], [7.124, 9.716, 23.385], [8.669, 5.869, 16.583], [1.876, 7.05, 24.478], [5.34, 10.388, 20.178], [9.406, 0.813, 14.382], [7.29, 10.366, 17.107], [8.874, 0.329, 23.096], [0.349, 5.429, 18.344], [5.376, 1.801, 24.478], [5.638, 8.344, 19.372], [8.875, 1.801, 24.48], [5.374, 7.051, 24.481], [7.123, 5.904, 24.905], [8.358, 1.606, 16.735], [1.65, 8.767, 17.321], [0.281, 10.013, 16.607], [0.126, 0.653, 24.905], [1.876, 1.802, 24.478], [3.147, 2.31, 17.507], [6.333, 3.511, 16.16], [1.912, 8.674, 20.608], [7.123, 4.467, 23.38], [8.425, 3.701, 14.227], [0.126, 4.466, 23.379], [1.685, 3.127, 19.859], [6.858, 9.596, 21.238], [0.455, 1.566, 18.16], [6.564, 7.548, 20.98], [1.878, 5.58, 23.088], [8.236, 3.898, 16.904], [3.621, 8.344, 24.85], [8.874, 3.055, 22.896], [0.852, 5.196, 16.028], [6.753, 1.883, 14.484], [9.841, 4.151, 13.26], [8.562, 9.631, 18.589], [5.416, 3.526, 20.633], [5.206, 3.666, 18.864], [4.38, 1.991, 15.169], [2.966, 8.041, 18.754], [2.694, 4.619, 16.104], [0.288, 9.704, 21.177], [7.059, 4.25, 21.231], [2.318, 1.74, 18.938], [1.356, 5.094, 19.755], [6.446, 3.846, 11.73], [9.058, 7.384, 18.309], [9.259, 1.49, 20.353], [7.16, 6.689, 14.318], [1.051, 7.162, 16.385], [8.155, 8.375, 16.349], [3.296, 0.654, 14.811], [1.697, 1.361, 14.894], [0.856, 3.959, 14.059], [8.581, 7.278, 14.936], [9.967, 5.298, 11.816], [5.375, 8.639, 11.949], [3.678, 1.34, 19.986], [9.933, 5.987, 14.418], [5.045, 5.842, 17.184], [2.944, 5.181, 18.917], [6.45, 0.044, 15.365]]}, "structure_after_r2SCAN": {"cell_angstrom": [10.5, 10.5, 30.0], "elements": "Si O O O O O O O O O Si Si O Si O O O O O Si O O Si Si Si O O Si O O O O O Si Si Si Si O O O Si O Si O O Si O Si O O O O O O O Si Si O O Si O Si Si O O Si O O O O O Si Hf Hf O Hf Hf O O O Hf O Hf O O O O O O O O O O O Hf Hf O O O O O O O O O O O Hf O O O Hf O Hf Hf O Hf O O Hf O Hf Hf O O Hf O O Hf O O Hf Hf O Hf O O O Hf O Hf O O Hf Dy Mo O Mo O O O O O O Mo Mo O Dy O O O O Mo O O Mo O O O O O O O", "tags": "01001000000011111010000110011010001111010101011010101011001001100001111011121212221222222221112211222112122112121211121212221112211121211112122111111111111111111111111111111", "positions_angstrom": [[1.001, 0.464, 6.088], [0.704, 9.278, 9.904], [0.733, 9.462, 5.462], [10.414, 1.648, 5.747], [3.768, 10.456, 12.982], [9.079, 9.995, 8.426], [3.467, 5.588, 7.301], [7.79, 6.24, 5.1], [2.524, 7.428, 5.475], [0.857, 7.606, 7.413], [3.625, 1.691, 6.552], [9.263, 5.832, 5.683], [8.769, 0.358, 11.823], [4.152, 9.578, 11.638], [5.873, 1.467, 12.439], [4.839, 5.242, 10.414], [6.971, 6.501, 11.393], [1.061, 4.887, 7.65], [0.629, 9.994, 12.504], [0.24, 6.236, 8.043], [2.949, 3.075, 7.039], [9.174, 3.035, 7.78], [0.988, 7.881, 5.811], [6.454, 5.104, 10.734], [3.435, 4.513, 10.808], [4.939, 6.402, 5.152], [7.831, 2.153, 5.722], [9.605, 10.172, 13.094], [0.314, 6.344, 9.618], [4.55, 7.909, 7.232], [5.209, 2.169, 9.877], [6.599, 3.22, 7.78], [0.977, 0.293, 7.694], [2.572, 4.368, 7.913], [9.246, 1.623, 10.908], [0.062, 10.421, 8.963], [0.745, 6.099, 11.139], [7.484, 8.966, 10.275], [10.41, 6.859, 5.091], [2.785, 8.769, 11.413], [3.802, 6.824, 6.267], [8.099, 2.298, 9.988], [9.294, 2.764, 6.156], [7.533, 4.772, 9.536], [5.089, 1.95, 5.884], [6.387, 7.91, 10.838], [2.798, 3.97, 9.433], [7.906, 3.385, 8.757], [9.099, 8.683, 13.591], [3.947, 0.714, 7.786], [3.369, 9.888, 15.874], [9.305, 6.053, 7.307], [10.449, 1.224, 9.914], [6.349, 5.993, 7.262], [2.219, 5.445, 11.392], [5.358, 2.593, 11.471], [7.565, 9.588, 8.756], [6.233, 4.165, 5.325], [0.652, 7.504, 11.878], [6.339, 5.727, 5.656], [6.504, 0.295, 8.53], [5.013, 0.765, 9.064], [1.192, 8.943, 11.412], [2.498, 0.951, 5.64], [7.126, 8.416, 7.737], [6.422, 2.822, 6.193], [9.533, 4.225, 5.431], [9.862, 2.684, 11.98], [5.548, 7.451, 9.524], [3.873, 3.288, 11.783], [4.433, 10.3, 10.228], [5.906, 7.376, 7.967], [10.414, -0.062, 19.136], [9.196, 3.267, 20.391], [2.132, 10.3, 18.839], [9.239, 7.006, 24.159], [4.766, 6.724, 18.483], [2.235, 8.26, 22.574], [4.013, 9.428, 20.844], [2.238, 0.285, 22.769], [3.988, 9.672, 23.058], [5.737, 8.26, 22.576], [4.697, 3.975, 16.659], [0.491, 5.856, 24.582], [3.987, 3.049, 24.529], [9.238, 5.533, 22.773], [0.488, 8.296, 24.531], [5.736, 3.009, 22.573], [7.484, 3.048, 24.529], [7.487, 8.298, 24.534], [3.989, 0.609, 24.583], [10.819, 4.44, 20.705], [5.542, 5.985, 20.106], [0.674, 8.33, 18.657], [3.988, 4.421, 23.058], [0.488, 9.67, 23.061], [4.158, 3.938, 20.903], [6.375, 1.813, 20.325], [0.488, 3.047, 24.527], [7.487, 0.608, 24.588], [2.238, 3.01, 22.573], [8.645, 3.825, 18.553], [8.394, 6.829, 19.867], [3.988, 5.858, 24.585], [1.949, 6.54, 20.335], [9.237, 8.26, 22.576], [5.74, 0.284, 22.769], [10.538, 1.37, 15.991], [6.072, 0.26, 18.024], [5.737, 5.535, 22.77], [10.403, 3.478, 16.156], [7.487, 9.671, 23.063], [8.866, 5.829, 16.368], [2.239, 7.005, 24.156], [5.665, 10.358, 19.918], [9.516, 0.778, 14.249], [7.529, 10.293, 16.884], [9.237, 0.284, 22.774], [0.666, 5.386, 18.034], [5.738, 1.756, 24.156], [5.945, 8.296, 19.05], [9.238, 1.756, 24.158], [5.737, 7.006, 24.159], [7.486, 5.859, 24.583], [8.547, 1.576, 16.549], [1.875, 8.709, 17.057], [0.479, 9.99, 16.43], [0.488, 0.608, 24.583], [2.239, 1.757, 24.156], [3.401, 2.26, 17.229], [6.519, 3.44, 15.905], [2.241, 8.622, 20.326], [7.486, 4.422, 23.058], [8.578, 3.661, 14.154], [0.489, 4.421, 23.057], [2.019, 3.096, 19.578], [7.183, 9.531, 20.913], [0.72, 1.547, 17.935], [6.816, 7.48, 20.695], [2.24, 5.535, 22.766], [8.419, 3.834, 16.666], [3.984, 8.299, 24.528], [9.237, 3.01, 22.574], [1.072, 5.164, 15.833], [6.936, 1.822, 14.311], [9.973, 4.104, 13.158], [8.826, 9.568, 18.343], [5.755, 3.496, 20.332], [5.547, 3.631, 18.558], [4.575, 1.951, 14.931], [3.231, 7.989, 18.438], [2.898, 4.587, 15.84], [0.627, 9.665, 20.885], [7.397, 4.216, 20.917], [2.615, 1.677, 18.684], [1.699, 5.048, 19.447], [6.461, 3.818, 11.711], [9.313, 7.335, 18.093], [9.547, 1.432, 20.064], [7.292, 6.618, 14.145], [1.243, 7.15, 16.076], [8.294, 8.276, 16.171], [3.434, 0.659, 14.65], [1.844, 1.37, 14.737], [1.038, 3.919, 13.844], [8.721, 7.191, 14.764], [9.983, 5.23, 11.688], [5.398, 8.588, 11.926], [3.986, 1.299, 19.705], [10.076, 5.925, 14.219], [5.328, 5.82, 16.855], [3.269, 5.099, 18.543], [6.67, -0.038, 15.148]]}, "notes_on_the_results": {"known_limit": "Where our DFT code holds a lanthanide's 4f shell in the core, it uses pslibrary's PAW files with an added f projector. That projector was set by agreement with VASP, so a repeat in VASP isn't wholly independent. "}, "run_times": ["melt and quench of 2 cells with the learned potential PET-MAD, 64 runs (173 atoms): 3,286 to 8,444 s each on 4 vCPUs (AMD EPYC, Intel Xeon).", "r²SCAN relaxation in our DFT code, 126 runs (173 atoms): 131 to 970 s each on 16 vCPUs (AMD EPYC, Intel Xeon).", "HSE06 single point in our DFT code, 4 runs (173 atoms): 811 to 1,374 s each on 16 vCPUs (AMD EPYC, Intel Xeon)."]}